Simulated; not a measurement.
{"formula": "C4H12Cl3CuN2", "space_group": "C2/c", "property": "electric field gradients and quadrupole couplings", "method": {"name": "r²SCAN+rVV10", "program": "dft", "known_error": "In our tests on 74 crystals, 83 quadrupole couplings of various elements lay typically 10% from the measured ones, and within 25% four times in five, though small ones can be far off."}, "notes": ["The gradients are for atoms at rest. Vzz is the tensor's principal value of largest size. A coupling is the size of eQVzz/h, for the isotope's tabulated quadrupole moment Q (Stone, IAEA, INDC(NDS)-0833, 2021). A site's number counts its element's sites in the structure's order.", "Our tests had no ²H, and no ¹⁴N in a molecule. Where water or a CH₃, NH₃ or NH₄ group turns, a measured coupling is an average, and can be far smaller.", "The remaining notes are on the crystal's structure and ground state.", "r²SCAN binds monovalent Cu in halides too weakly against divalent Cu and the metal, by 0.3 to 0.5 eV for each Cu atom in our tests against measurement. So it makes the real CuCl, CuBr and CuI unstable, and halides with less Cu too stable.", "r²SCAN+rVV10 puts Cu's and Ag's filled d levels too high, so such a compound's gap is typically 0.6 to 1.1 eV too narrow, and can close."], "values": {"sites": {"N": {"Vzz_1e21_V_per_m2": -2.0, "asymmetry": 0.78, "isotope": "14N", "quadrupole_coupling_size_MHz": 0.987, "highest_NQR_line_MHz": 0.932}, "H1": {"Vzz_1e21_V_per_m2": 2.62, "asymmetry": 0.05, "isotope": "2H", "quadrupole_coupling_size_MHz": 0.181, "highest_NQR_line_MHz": 0.138}, "H2": {"Vzz_1e21_V_per_m2": 2.69, "asymmetry": 0.05, "isotope": "2H", "quadrupole_coupling_size_MHz": 0.186, "highest_NQR_line_MHz": 0.142}, "H3": {"Vzz_1e21_V_per_m2": 2.92, "asymmetry": 0.02, "isotope": "2H", "quadrupole_coupling_size_MHz": 0.202, "highest_NQR_line_MHz": 0.152}, "H4": {"Vzz_1e21_V_per_m2": 2.59, "asymmetry": 0.07, "isotope": "2H", "quadrupole_coupling_size_MHz": 0.179, "highest_NQR_line_MHz": 0.137}, "H5": {"Vzz_1e21_V_per_m2": 2.69, "asymmetry": 0.06, "isotope": "2H", "quadrupole_coupling_size_MHz": 0.186, "highest_NQR_line_MHz": 0.142}, "H6": {"Vzz_1e21_V_per_m2": 2.48, "asymmetry": 0.01, "isotope": "2H", "quadrupole_coupling_size_MHz": 0.171, "highest_NQR_line_MHz": 0.129}, "Cu": {"Vzz_1e21_V_per_m2": 12.9, "asymmetry": 0.12, "Vzz_axis": "at 90° to its shortest bond (to Cl)", "isotope": "63Cu", "quadrupole_coupling_size_MHz": 68.4, "highest_NQR_line_MHz": 34.3}, "C1": {"Vzz_1e21_V_per_m2": 3.83, "asymmetry": 0.34}, "C2": {"Vzz_1e21_V_per_m2": 3.87, "asymmetry": 0.39}, "Cl1": {"Vzz_1e21_V_per_m2": 8.99, "asymmetry": 0.37, "isotope": "35Cl", "quadrupole_coupling_size_MHz": 17.8, "highest_NQR_line_MHz": 9.08}, "Cl2": {"Vzz_1e21_V_per_m2": 6.5, "asymmetry": 0.42, "isotope": "35Cl", "quadrupole_coupling_size_MHz": 12.9, "highest_NQR_line_MHz": 6.61}}}, "structure": {"cell": {"a": 10.824, "b": 6.694, "c": 12.05, "beta": 95.72}, "sites": [["N", "8f", 0.1934, 0.193, 0.3922], ["H", "8f", 0.0735, 0.1991, 0.518], ["H", "8f", 0.1174, 0.0442, 0.9767], ["H", "8f", 0.1211, 0.1963, 0.3298], ["H", "8f", 0.1686, 0.4936, 0.4325], ["H", "8f", 0.2196, 0.0506, 0.6643], ["H", "8f", 0.2609, 0.098, 0.3656], ["Cu", "4e", 0, 0.5642, 0.25], ["C", "8f", 0.1503, 0.1068, 0.4957], ["C", "8f", 0.2449, 0.3979, 0.412], ["Cl", "4e", 0, 0.8878, 0.25], ["Cl", "8f", 0.1056, 0.3666, 0.1405]], "relaxed_in": "r²SCAN+rVV10", "starting_structure": "a measured one from the Crystallography Open Database"}, "ground_state": {"method": "r²SCAN+rVV10", "program": "dft", "energy_above_hull_meV_per_atom": 105, "magnetic_order": "none"}, "notes_on_the_results": {"notes": ["By Löwdin's projections, Cu's d orbitals hold 9.86 electrons, and dxy + dx²−y² − (dxz + dyz)/2 − dz² is +0.01, with z along the axis of Vzz. These counts move charge from anions to cations, so they compare only between sites with like neighbours, and to about 0.03 electron. A positive imbalance makes Vzz more positive, but uneven p orbitals, which aren't counted, often outweigh it."]}, "run_times": {"this_property": ["r²SCAN+rVV10 single point with electric field gradients (44 atoms, 96 k-points): 15 s on 16 vCPUs (AMD EPYC).", "r²SCAN+rVV10 single point (44 atoms, 96 k-points): 21 s on 16 vCPUs (AMD EPYC).", "Together these used 9.6 vCPU-minutes."]}}